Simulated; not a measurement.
{"formula": "Zr4FeAu", "space_group": "P4/mcc", "property": "Bader charges", "method": {"name": "r²SCAN, with Bader's analysis of the density", "program": "our DFT code", "known_error": "In our tests on over 100 crystals, our DFT code's and VASP's mean charges of an element differed by 0.01 e in the median, and by about 0.3 e at most, in perchlorates, where our DFT code's match a calculation with all the electrons."}, "notes": ["A Bader charge is not an oxidation state: in a salt it's usually smaller, and in an alloy it also counts how the atoms share the space.", "Our own script averages the atoms' charges, and gives any maximum of the density on a bond between two like atoms of a non-metal or metalloid to those atoms.", "Electrons between the atoms, as in an electride, count as an atom's unless the density has a maximum there.", "The values leave out spin–orbit coupling.", "The remaining notes are on the crystal's structure and ground state.", "r²SCAN puts the magnetic metals Cr, Fe and Co too low in energy beside many of their compounds, so one that has been made can seem unstable, most of all where that element is among its competing phases.", "r²SCAN can give a metal moments that are too large, or that the real one lacks, and can choose the wrong order."], "values": {"mean_charges_e": {"Zr": 0.92, "Fe": -1.99, "Au": -1.68}, "mean_basin_volumes_Å3": {"Zr": 18.7, "Fe": 20.8, "Au": 25.7}}, "structure": {"cell": {"a": 6.512, "c": 5.717}, "sites": [["Zr", "8m", 0.1526, 0.3148, 0], ["Fe", "2a", 0, 0, 0.25], ["Au", "2c", 0.5, 0.5, 0.25]], "relaxed_in": "r²SCAN", "starting_structure": "a calculated one from the Alexandria database"}, "ground_state": {"method": "r²SCAN", "program": "our DFT code", "energy_above_hull_meV_per_atom": 94, "magnetic_order": "antiferromagnetic"}, "run_times": {"this_property": ["Our DFT code, r²SCAN single point with Bader charges (24 atoms, 180 k-points, spin-polarised): 1.7 min on 16 vCPUs (AMD EPYC)."]}}